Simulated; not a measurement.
{"formula": "Ho7FeI12", "space_group": "R-3", "property": "effective masses", "method": {"name": "r²SCAN+rVV10 without spin–orbit coupling or phonons, as the bare bands' conductivity masses, averaged over each edge's carriers at 300 K", "program": "Our DFT code and BoltzTraP2 26.3.1"}, "notes": ["A carrier's mass is the harmonic mean over directions.", "The distance to the next band is the least at one k-point, among the states within 0.1 eV of the edge.", "The masses are averaged over magnetic domains.", "A density-of-states mass is that of one band with both spins which would hold as many carriers.", "Spin–orbit coupling on its heavy atoms can change the masses markedly.", "Real 4f levels, which are left out, can lie within the gap, and then take the place of a band edge.", "The moments are held in their order, which a real crystal may have lost at 300 K. Another order, even of nearly the same energy, can halve or double a heavy mass.", "Coordinates of k are in the reciprocal axes of the conventional cell.", "The remaining notes are on the crystal's structure and ground state.", "Ho is calculated as trivalent, with its 4f electrons held in the core, so their moment and levels are left out. Its PAW file is pslibrary's, regenerated with an added f projector that was set by agreement with VASP.", "Without a U, the gap in r²SCAN+rVV10 of a compound with moments on an open d shell can be several times too narrow.", "r²SCAN+rVV10 can choose the wrong magnetic order, or give one to a crystal that really has none."], "caution": "Some of these results are doubtful; see the notes after them.", "values": {"electron_mass_mₑ": 4.3, "electron_masses_by_direction_mₑ": {"in the ab plane": 7.3, "along c": 2.4}, "electron_density_of_states_mass_mₑ": 3.6, "effective_density_of_conduction_states_at_300_K_per_cm3": 1.7e+20, "conduction_bottom_at": "near k = (0.13, −0.1, 0.36)", "distance_to_the_next_conduction_band_of_its_spin_eV": 0.06, "distance_to_the_conduction_bottom_of_the_other_spin_eV": 0.05, "hole_mass_mₑ": 1.8, "hole_masses_by_direction_mₑ": {"in the ab plane": 2.0, "along c": 1.5}, "hole_density_of_states_mass_mₑ": 2.3, "effective_density_of_valence_states_at_300_K_per_cm3": 8.5e+19, "valence_top_at": "near k = (0.27, 0.19, 0.03)", "distance_to_the_next_valence_band_of_its_spin_eV": 0.05, "distance_to_the_valence_top_of_the_other_spin_eV": 0.12}, "structure": {"cell": {"a": 15.264, "c": 10.596}, "sites": [["Ho", "3a", 0, 0, 0], ["Ho", "18f", 0.0432, 0.1559, 0.3645], ["Fe", "3b", 0, 0, 0.5], ["I", "18f", 0.0168, 0.587, 0.1609], ["I", "18f", 0.0508, 0.1809, 0.8379]], "relaxed_in": "r²SCAN+rVV10", "starting_structure": "a measured one from the Crystallography Open Database"}, "ground_state": {"method": "r²SCAN+rVV10", "program": "our DFT code", "energy_above_hull_meV_per_atom": 0, "magnetic_order_without_4f_moments": "ferrimagnetic", "kind_of_order_is_decided_in_this_method": false}, "notes_on_the_results": {"notes": ["HSE06 puts the conduction bottom at zone-boundary point k = (0.5, 0, 0.5), so the electrons' masses may differ from these.", "Spin–orbit coupling, which is left out, may take much of so narrow a gap or invert it, which would make these masses false.", "The real crystal may be a metal, without these band edges.", "The remaining notes are on the crystal's structure and ground state.", "The magnetic order is undecided, since an order that lay near or below parallel spins in rougher runs has no final run on this structure.", "A distortion to a lower symmetry strains the crystal by up to 0.4% and shifts atoms by up to 0.07 Å, which is averaged out in the structure that is given."], "on_the_method": {"known_error": "We have no test on magnets or on bands as narrow as its electrons', whose masses depend strongly on the functional, and whose real carriers often hop as small polarons."}}, "run_times": {"this_property": ["Our DFT code, r²SCAN+rVV10 single point with band energies, 6 runs (20 atoms, 4×4×4 k-mesh, spin-polarised): from 86 s (bands at 2 k-points) to 4.1 min (bands at 320 k-points) on 16 vCPUs (AMD EPYC), summing to 19 min.", "BoltzTraP2, band interpolation and Boltzmann transport (20 atoms, 8 bands, 575 irreducible k-points): 7 s on 4 vCPUs (AMD EPYC).", "Together these used 5.0 vCPU-hours."]}}